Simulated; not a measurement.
{"material": "amorphous SiO₂/largely crystalline HfO₂ with an oxide layer of 50% Be and 50% Sn", "family": "dipole layers between amorphous silica and largely crystalline hafnia", "design": {"dopant": "Sn", "codopant": "Be", "share": 50}, "added_cations_1e14_per_cm2": {"Be": 3.63, "Sn": 3.63}, "method": "Learned potentials made this structure. NEP89 quenched the two films, and PET-MAD relaxed them, and then, with every mass set to 25 u, melted the middle of the stack at 5000 K, held it at 3200 K for 4.5 ps, cooled it to 1400 K in 9 ps and then to 100 K, and relaxed it. r²SCAN at 500 eV (PAW, Γ point, dipole correction) then relaxed it for up to 12 steps, towards 0.12 eV/Å. Atoms tagged 0 stayed where the potentials put them, and those tagged 2 moved as one body. The undoped stacks' and crystalline oxides' values were calculated beforehand in the DFT code, with the same PAW files. A threshold shift is the vacuum step of a blank, which is the same stack with a layer of HfO₂, less this stack's.", "check_against_measurements": "This method missed its check: for six elements, differences between mean shifts were 0.32 V off, where 0.25 was allowed and predicting no change gives 0.44. That supports a large change's direction, and not its size. The other quantities are unchecked. No measured shift was compared for Be. No measured shift was compared for Sn.", "limits": "There is no silicon channel, gate metal or fixed charge, and the layer was put at the interface by hand. The potentials have no explicit long-range electrostatics. PET-MAD's energies favour large dipoles more than r²SCAN's do, so it probably exaggerates differences between layers. The slab's free faces can set its gap. The melt's height is fixed by an assumed volume for each oxide, which the added thickness mostly repeats.", "note": "This is one small glass. Its step scatters from glass to glass by 0.6 to 1.2 V, depending on the layer, so only the mean of many is a prediction. A state's shares are as the DFT code divides it among the atoms, and another division would give other shares.", "zero_of_the_shifts": "The blank only adds HfO₂ to HfO₂, which should shift nothing, yet its vacuum step lies 0.26 ± 0.05 V from that of the stack with no layer, for an unknown cause. So the zero of these shifts is unsure by about that much, and those from the blank were mostly more negative than the measured ones.", "threshold_shift_of_all_cells_V": {"mean": -0.002, "standard_error": 0.074, "cells": 120, "mean_from_the_stack_with_no_layer": 0.257}, "r2SCAN": {"vacuum_step_hafnia_less_silica_eV": -0.944, "slab_gap_eV": 3.167, "highest_filled_state_shares": {"Si": 0.0, "O": 0.96, "Hf": 0.03, "Sn": 0.0, "Be": 0.0}, "lowest_empty_state_shares": {"Si": 0.04, "O": 0.56, "Hf": 0.05, "Sn": 0.33, "Be": 0.01}, "threshold_shift_V": -0.017, "largest_force_left_eV_per_angstrom": 0.116, "dopants": {"Be": {"effective_coordination_number": 3.08, "oxygen_bond_angstrom": 1.575, "share_of_its_oxygens_on_Si": 0.46, "share_of_its_oxygens_on_Hf": 0.69}, "Sn": {"effective_coordination_number": 4.97, "oxygen_bond_angstrom": 2.02, "share_of_its_oxygens_on_Si": 0.52, "share_of_its_oxygens_on_Hf": 0.52}}, "Si_O_Si_bridges": 39, "oxygens_on_one_Si": 18, "O_O_bonds": 0}, "structure_from_the_learned_potentials": {"cell_angstrom": [10.5, 10.5, 28.0], "elements": "Si O Si O O Si Si O Si O O O O Si O Si O O O O Si O Si O O Si Si Si O O O O Si O O Si O O O Si O O O Si O Si O O O O O O O Si Si O O O O O O O Si Si Si O Si O O Si O O Hf Hf Hf Hf Hf O O O Hf Hf O Hf Hf O O O O O O Hf O O O O O O Hf Hf O Hf O O O O O O Hf O O O Hf O Hf O Hf Hf O O O O O Hf O Hf O O O O O Hf Hf O Hf Hf O O O O O O O O O Sn O Sn Be O O O Sn O O Sn O O O Be O Be Be O", "tags": "11110010100100000000010111100001010100101010001010110011000111111111001122212222211122112112121211111212111212122212112122121212122112212111212211111111111111111111", "positions_angstrom": [[7.25, 4.81, 8.868], [4.378, 4.732, 11.485], [2.617, 1.948, 10.493], [3.058, 1.444, 11.959], [0.617, 8.298, 5.523], [5.634, 7.336, 8.204], [5.874, 4.125, 11.548], [6.863, 6.361, 8.653], [9.964, 8.481, 11.206], [8.092, 10.269, 7.599], [0.619, 5.64, 5.659], [4.976, 7.908, 9.528], [3.835, 1.949, 5.033], [0.667, 4.243, 6.489], [4.625, 6.351, 7.378], [8.202, 0.136, 6.005], [4.425, 3.103, 7.274], [7.179, 9.641, 5.193], [0.771, 4.534, 8.087], [8.822, 2.155, 8.234], [4.677, 1.736, 8.113], [6.334, 4.018, 9.973], [8.435, 2.931, 6.867], [2.765, 9.31, 9.21], [5.77, 2.701, 12.402], [6.777, 1.666, 17.852], [2.864, 4.894, 11.0], [1.352, 7.004, 6.119], [7.817, 1.752, 5.882], [5.42, 7.312, 5.031], [9.778, 3.491, 6.167], [0.19, 9.266, 10.034], [3.579, 0.453, 5.676], [9.011, 1.475, 12.572], [2.006, 3.444, 6.056], [3.955, 8.922, 10.276], [9.753, 10.49, 5.524], [1.272, 7.04, 7.752], [7.377, 3.247, 17.866], [5.799, 8.831, 5.598], [4.821, 10.194, 10.738], [2.869, 7.014, 5.57], [2.085, 3.482, 10.778], [7.788, 0.97, 8.648], [6.238, 1.427, 8.437], [0.658, 9.84, 6.021], [8.689, 4.873, 9.604], [2.009, 0.063, 5.466], [3.271, 8.199, 11.504], [0.725, 9.852, 7.63], [7.971, 0.56, 10.216], [6.74, 0.062, 12.666], [3.978, 0.544, 7.254], [3.627, 3.347, 5.878], [2.55, 9.425, 14.093], [1.472, 1.034, 9.746], [5.976, 8.555, 7.191], [4.214, 4.76, 5.28], [7.401, 4.099, 7.39], [2.182, 5.812, 12.198], [8.838, 7.376, 10.8], [3.901, 2.017, 9.504], [9.401, 5.843, 10.641], [1.345, 5.846, 8.833], [8.074, 0.356, 11.816], [6.846, 5.018, 12.477], [1.323, 10.015, 9.133], [0.371, 6.148, 10.059], [4.566, 9.791, 5.115], [4.319, 6.324, 5.775], [9.126, 9.558, 12.137], [2.781, 5.653, 9.557], [6.815, 4.393, 21.437], [9.402, 2.64, 22.535], [4.152, 9.642, 22.528], [8.958, 2.995, 16.447], [9.404, 9.64, 22.533], [8.255, 0.893, 22.961], [5.406, 6.141, 20.952], [2.684, 6.142, 21.148], [1.568, 4.393, 21.439], [3.257, 6.093, 15.184], [1.539, 7.779, 19.366], [5.566, 8.302, 14.759], [9.401, 6.139, 22.535], [5.446, 4.396, 22.912], [6.549, 5.948, 16.508], [4.199, 9.577, 13.718], [0.196, 7.895, 22.901], [3.932, 7.935, 18.829], [0.706, 9.466, 17.754], [1.568, 7.893, 21.432], [6.464, 3.647, 15.018], [8.254, 4.393, 22.963], [2.307, 2.345, 16.932], [0.195, 4.388, 22.909], [4.699, 5.48, 18.276], [9.382, 9.566, 15.051], [2.604, 9.615, 18.762], [3.649, 1.201, 16.204], [3.985, 4.382, 15.783], [6.817, 7.888, 21.433], [2.02, 6.202, 17.011], [2.681, 2.645, 21.152], [9.97, 1.712, 17.945], [10.438, 4.034, 17.342], [2.404, 10.256, 15.454], [0.157, 2.635, 20.953], [0.055, 5.771, 16.342], [7.936, 6.139, 21.141], [1.363, 5.226, 14.743], [5.403, 2.651, 20.952], [6.819, 0.893, 21.434], [2.681, 9.643, 21.14], [7.089, 5.541, 14.383], [5.444, 0.894, 22.9], [2.885, 6.128, 18.825], [5.561, 4.22, 16.913], [8.255, 7.886, 22.961], [1.886, 4.366, 19.301], [7.931, 2.644, 21.147], [3.005, 7.896, 22.958], [4.739, 1.58, 14.419], [4.152, 2.644, 22.538], [7.47, 7.609, 14.262], [1.566, 0.892, 21.434], [6.862, 8.155, 19.25], [3.005, 0.891, 22.959], [2.378, 7.779, 13.976], [0.154, 9.644, 20.948], [5.446, 7.893, 22.904], [5.654, 7.485, 17.765], [9.652, 0.047, 16.879], [3.004, 4.396, 22.969], [4.154, 6.143, 22.537], [10.078, 8.242, 18.974], [5.404, 9.638, 20.945], [4.186, 7.612, 16.132], [9.671, 6.912, 17.692], [6.339, 8.848, 16.47], [0.161, 6.138, 20.954], [7.79, 1.106, 16.684], [0.195, 0.888, 22.907], [7.928, 9.64, 21.151], [10.043, 1.594, 15.344], [10.189, 0.395, 13.732], [0.565, 7.765, 12.172], [1.146, 2.673, 18.492], [8.874, 8.126, 14.662], [8.902, 4.712, 15.366], [1.387, 10.115, 13.147], [8.741, 9.606, 18.386], [4.828, 0.705, 12.456], [5.135, 6.385, 14.168], [9.561, 5.169, 12.116], [0.386, 6.029, 13.239], [6.821, 0.69, 19.145], [1.83, 0.921, 19.352], [5.302, 2.1, 17.274], [7.381, 9.655, 19.155], [9.962, 7.029, 14.739], [2.262, 7.487, 12.276], [5.688, 2.73, 14.037], [3.92, 10.364, 17.62]]}, "structure_after_r2SCAN": {"cell_angstrom": [10.5, 10.5, 28.0], "elements": "Si O Si O O Si Si O Si O O O O Si O Si O O O O Si O Si O O Si Si Si O O O O Si O O Si O O O Si O O O Si O Si O O O O O O O Si Si O O O O O O O Si Si Si O Si O O Si O O Hf Hf Hf Hf Hf O O O Hf Hf O Hf Hf O O O O O O Hf O O O O O O Hf Hf O Hf O O O O O O Hf O O O Hf O Hf O Hf Hf O O O O O Hf O Hf O O O O O Hf Hf O Hf Hf O O O O O O O O O Sn O Sn Be O O O Sn O O Sn O O O Be O Be Be O", "tags": "11110010100100000000010111100001010100101010001010110011000111111111001122212222211122112112121211111212111212122212112122121212122112212111212211111111111111111111", "positions_angstrom": [[7.238, 4.807, 8.85], [4.359, 4.619, 11.459], [2.598, 1.956, 10.47], [3.053, 1.468, 11.934], [0.617, 8.298, 5.523], [5.634, 7.336, 8.204], [5.875, 4.071, 11.481], [6.863, 6.361, 8.653], [9.952, 8.452, 11.159], [8.092, 10.269, 7.599], [0.619, 5.64, 5.659], [4.978, 7.91, 9.523], [3.835, 1.949, 5.033], [0.667, 4.243, 6.489], [4.625, 6.351, 7.378], [8.202, 0.136, 6.005], [4.425, 3.103, 7.274], [7.179, 9.641, 5.193], [0.771, 4.534, 8.087], [8.822, 2.155, 8.234], [4.677, 1.736, 8.113], [6.304, 3.988, 9.904], [8.435, 2.931, 6.867], [2.763, 9.316, 9.185], [5.841, 2.642, 12.324], [6.723, 1.662, 17.683], [2.86, 4.867, 10.974], [1.352, 7.004, 6.119], [7.817, 1.752, 5.882], [5.42, 7.312, 5.031], [9.778, 3.491, 6.167], [0.18, 9.253, 10.001], [3.579, 0.453, 5.676], [8.98, 1.432, 12.504], [2.006, 3.444, 6.056], [3.948, 8.927, 10.248], [9.753, 10.49, 5.524], [1.272, 7.04, 7.752], [7.325, 3.237, 17.729], [5.799, 8.831, 5.598], [4.815, 10.202, 10.702], [2.869, 7.014, 5.57], [2.038, 3.48, 10.744], [7.788, 0.97, 8.648], [6.238, 1.427, 8.437], [0.658, 9.84, 6.021], [8.675, 4.843, 9.581], [2.009, 0.063, 5.466], [3.26, 8.199, 11.464], [0.725, 9.852, 7.63], [7.943, 0.517, 10.197], [6.717, -0.035, 12.641], [3.978, 0.544, 7.254], [3.627, 3.347, 5.878], [2.514, 9.449, 13.966], [1.46, 1.033, 9.73], [5.976, 8.555, 7.191], [4.214, 4.76, 5.28], [7.401, 4.099, 7.39], [2.216, 5.804, 12.175], [8.836, 7.341, 10.74], [3.893, 2.024, 9.496], [9.398, 5.81, 10.604], [1.358, 5.84, 8.825], [8.048, 0.289, 11.792], [6.847, 4.993, 12.366], [1.318, 10.013, 9.126], [0.381, 6.106, 10.053], [4.566, 9.791, 5.115], [4.319, 6.324, 5.775], [9.107, 9.508, 12.092], [2.797, 5.643, 9.539], [6.676, 4.385, 21.254], [9.264, 2.632, 22.352], [4.013, 9.634, 22.345], [8.876, 3.011, 16.254], [9.266, 9.632, 22.35], [8.117, 0.886, 22.778], [5.267, 6.133, 20.769], [2.546, 6.134, 20.965], [1.43, 4.385, 21.256], [3.267, 6.092, 15.018], [1.445, 7.758, 19.184], [5.6, 8.324, 14.575], [9.263, 6.131, 22.352], [5.307, 4.388, 22.729], [6.526, 5.931, 16.358], [4.161, 9.6, 13.638], [0.057, 7.887, 22.718], [3.856, 7.933, 18.628], [0.614, 9.456, 17.597], [1.43, 7.885, 21.249], [6.554, 3.609, 14.928], [8.116, 4.385, 22.78], [2.28, 2.414, 16.81], [0.056, 4.38, 22.726], [4.633, 5.47, 18.096], [9.38, 9.576, 14.912], [2.508, 9.606, 18.591], [3.586, 1.242, 16.068], [4.02, 4.37, 15.56], [6.679, 7.88, 21.25], [2.028, 6.203, 16.853], [2.543, 2.637, 20.968], [9.879, 1.728, 17.784], [10.357, 4.033, 17.194], [2.293, 10.335, 15.286], [0.018, 2.627, 20.77], [0.07, 5.764, 16.23], [7.797, 6.131, 20.958], [1.372, 5.174, 14.631], [5.264, 2.643, 20.769], [6.68, 0.885, 21.25], [2.543, 9.636, 20.957], [7.118, 5.544, 14.263], [5.306, 0.886, 22.717], [2.838, 6.133, 18.692], [5.531, 4.215, 16.778], [8.117, 7.878, 22.778], [1.784, 4.381, 19.133], [7.792, 2.637, 20.964], [2.866, 7.889, 22.776], [4.772, 1.586, 14.335], [4.013, 2.636, 22.355], [7.517, 7.589, 14.133], [1.427, 0.885, 21.251], [6.77, 8.147, 19.075], [2.866, 0.883, 22.776], [2.347, 7.802, 13.896], [0.015, 9.636, 20.765], [5.307, 7.885, 22.721], [5.595, 7.481, 17.569], [9.575, 0.059, 16.745], [2.866, 4.388, 22.786], [4.015, 6.135, 22.354], [9.976, 8.226, 18.807], [5.266, 9.631, 20.762], [4.19, 7.624, 15.941], [9.605, 6.896, 17.528], [6.339, 8.841, 16.306], [0.022, 6.13, 20.772], [7.717, 1.112, 16.499], [0.057, 0.88, 22.724], [7.789, 9.632, 20.968], [10.025, 1.624, 15.206], [10.22, 0.411, 13.64], [0.56, 7.727, 12.103], [1.056, 2.677, 18.331], [8.912, 8.127, 14.535], [8.934, 4.742, 15.176], [1.366, 10.101, 12.966], [8.65, 9.592, 18.218], [4.825, 0.716, 12.408], [5.163, 6.41, 14.012], [9.55, 5.126, 12.076], [0.384, 6.001, 13.168], [6.745, 0.674, 18.966], [1.72, 0.913, 19.171], [5.242, 2.1, 17.126], [7.296, 9.642, 18.99], [10.019, 7.06, 14.645], [2.242, 7.483, 12.219], [5.764, 2.698, 13.964], [3.812, 10.382, 17.456]]}, "run_times": ["melt and quench of 2 cells with the learned potential PET-MAD, 64 runs (164 atoms): 2,167 to 7,486 s each on 4 vCPUs (AMD EPYC, Intel Xeon).", "r²SCAN relaxation, 128 runs (164 atoms): 135 to 988 s each on 16 vCPUs (AMD EPYC, Intel Xeon).", "HSE06 single point, 4 runs (164 atoms): 730 to 1,393 s each on 16 vCPUs (AMD EPYC, Intel Xeon)."]}